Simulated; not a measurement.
{"formula": "TbPO4", "space_group": "I4_1/amd", "property": "the optical frequencies, with the atoms that move in each", "method": {"name": "lattice dynamics at Γ, starting from the crystal as relaxed in vdW-DF2", "program": "VASP 6.6.1", "run_in": "vdW-DF2", "as_run": ["VASP calculated the vibrations at Γ from displacements in vdW-DF2, for the relaxed crystal."], "in_general": "The harmonic frequencies at the zone centre of the primitive cell are calculated in the ground state's own method and magnetic order, for a metal or an insulator. They leave out the longitudinal shift, anharmonicity and the rest of the zone, so they can't show that a crystal is stable. Against 15 or more crystals' measurements, r²SCAN's and HSE06's highest frequency was typically 2 or 3% off, more if soft. Our DFT code gives the force constants, or VASP the forces on displaced atoms, from which our own scripts take them. The scripts impose the crystal's symmetry and the acoustic sum rule, and find the modes.", "caveats": ["Our PAW files hold the 4f electrons of Tb in the core, as those of a trivalent ion, so its 4f moments and levels are left out unless a method treats that shell by name."]}, "notes": ["VASP calculated the vibrations at Γ from displacements in vdW-DF2, for the relaxed crystal."], "structure": {"origin_choice": 2, "cell": {"a": 7.049, "c": 6.2}, "sites": [["Tb", "4a", 0, 0.75, 0.125], ["P", "4b", 0, 0.25, 0.375], ["O", "16h", 0, 0.0764, 0.2171]], "relaxed_in": "vdW-DF2", "starting_structure": "a measured one from the Crystallography Open Database"}, "values": {"lowest_optical_vibration_at_Γ_in_cm⁻¹": 116, "highest_vibration_at_Γ_without_the_longitudinal_shift_in_cm⁻¹": 959}, "notes_on_the_results": {"notes": ["Optical vibrations at Γ in cm⁻¹, each with the element that has the largest share of its kinetic energy: 116 (100% O), 125 (×2, 74% Tb), 135 (93% Tb), 177 (×2, 73% O), 187 (×2, 48% O), 218 (100% O), 250 (54% O), 280 (×2, 74% O), 287 (66% O), 310 (100% O), 315 (×2, 96% O), 392 (100% O), 460 (100% O), 488 (×2, 72% O), 524 (100% O), 542 (×2, 79% O), 599 (66% O), 622 (70% O), 896 (×2, 58% O), 901 (100% O), 914 (100% O), 923 (×2, 58% O), 959 (55% O), 959 (60% O). In a polar crystal these are the transverse frequencies.", "Each element's frequency in cm⁻¹, if one of its atoms moved in every primitive cell, all in step, with the other atoms held, as a root mean square over sites and directions: Tb 147, P 676 and O 548. The root mean square of all the frequencies at Γ, with the three acoustic ones as zero, is 529 cm⁻¹."]}, "run_times": {"this_calculation": ["VASP, vdW-DF2 forces in one displaced cell for Γ phonons, 8 runs (12 atoms, 4×4×4 k-mesh): 48 s to 2.0 min each on 16 vCPUs, summing to 12 min."]}}